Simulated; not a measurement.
{"formula": "PbTh(PO4)2", "space_group": "P-1", "property": "relaxed structure and formation energy", "method": {"name": "r²SCAN", "program": "our DFT code", "known_error": "On oxides and halides in our tests, it missed measured formation enthalpies by 0.07 eV per atom and volumes by 1% on average. Its competing phases and elements may have used any of our builds. Put on one zero, their energies agreed within 0.13 meV per atom in nine of ten, but about one magnetic run in fifty ended in another state."}, "notes": ["A learned potential took the relaxation's first steps, and DFT finished it. No distortion of lower symmetry was looked for, except any that an order of spins or orbitals brings, so the crystal may be unstable against one.", "The values with spin–orbit coupling rest on a further run, with no atom moved. All the others leave it out. In our tests on ThN and ThTe, the coupling raised the formation energy by 0.01 eV per atom in our DFT code, but by 0.06 and 0.03 in VASP.", "The hull is built from a list of measured and predicted phases of these elements, in the same method. Most of those were relaxed by a learned potential and then loosely by DFT, which in a few left the potential's cell as it was.", "In our tests the cohesive energies of Th to Cm missed by up to 1 eV per atom.", "Without spin–orbit coupling, which lowers free atoms of Tl, Pb, Bi and Po, the cohesive energy is too high.", "A label such as P1 counts that element's sites, in the structure's order.", "The formation energy is relative to fcc Pb, fcc Th, black P (measured enthalpies usually start from red P or else from white P, which lies higher) and O₂ molecules.", "Our list of phases has no other structure of this formula, so none was compared.", "Thorium has no stable isotope, so this crystal is radioactive.", "The gap in r²SCAN is typically 20 to 30% too narrow, by our tests.", "With spin–orbit coupling a gap in r²SCAN is usually too narrow, so it needn't be nearer the real one than the gap without."], "values": {"formation_energy_eV_per_atom": -2.809, "energy_above_hull_meV_per_atom": 0, "cohesive_energy_eV_per_atom": 6.0, "band_gap_eV": 4.78, "gap_is_direct": false, "least_direct_gap_eV": 4.81, "density_g_per_cm3": 6.81, "volume_Å3_per_atom": 12.79, "magnetic_order": "none", "formation_energy_with_spin_orbit_eV_per_atom": -2.777, "band_gap_with_spin_orbit_eV": 4.64, "least_direct_gap_with_spin_orbit_eV": 4.65, "dimensions_of_bonding": 3, "is_polar": false, "nearest_neighbours_Å": {"P–O": 1.53, "Th–O": 2.4, "Pb–O": 2.51}, "neighbours": {"Pb": "9 O at 2.51 to 2.89 Å [1 more O at 3.43 Å]", "Th": "10 O at 2.40 to 2.84 Å", "P1 and P2": "4 O at 1.53 to 1.56 Å", "O1 and O3": "1 P at 1.54 to 1.55 Å, 1 Th at 2.57 to 2.72 Å and 2 Pb at 2.58 to 2.75 Å", "O2, O4, O6 and O7": "1 P at 1.53 to 1.54 Å, 1 Th at 2.41 to 2.51 Å and 1 Pb at 2.51 to 2.68 Å", "O5": "1 P at 1.54 Å and 2 Th at 2.40 and 2.84 Å", "O8": "1 P at 1.56 Å, 2 Th at 2.53 and 2.70 Å and 1 Pb at 2.89 Å"}, "shortest_distances_of_other_pairs_Å": {"Pb–P": 3.19}, "lowest_mixture_of_other_formulas": [{"formula": "PbTh4(PO4)6", "space_group": "P1", "share_of_atoms": 0.729, "formation_energy_eV_per_atom": -3.065, "structure_is_from": "the Materials Project"}, {"formula": "Pb3(PO4)2", "space_group": "C2/c", "share_of_atoms": 0.271, "formation_energy_eV_per_atom": -2.068, "structure_is_from": "the Materials Project"}], "energy_above_that_mixture_meV_per_atom": -14}, "structure": {"cell": {"a": 6.528, "b": 6.783, "c": 7.109, "alpha": 88.03, "beta": 89.78, "gamma": 77.41}, "sites": [["Pb", "2i", 0.082, 0.2094, 0.159], ["Th", "2i", 0.3803, 0.2709, 0.673], ["P", "2i", 0.1174, 0.6936, 0.3451], ["P", "2i", 0.4052, 0.7969, 0.8253], ["O", "2i", 0.009, 0.3849, 0.8082], ["O", "2i", 0.0543, 0.2233, 0.5113], ["O", "2i", 0.2207, 0.9786, 0.8545], ["O", "2i", 0.2386, 0.8506, 0.2704], ["O", "2i", 0.2965, 0.5253, 0.4252], ["O", "2i", 0.3211, 0.6076, 0.7936], ["O", "2i", 0.441, 0.2392, 0.0079], ["O", "2i", 0.4824, 0.133, 0.351]], "relaxed_in": "r²SCAN", "before_relaxation": {"source": "a guess, made by putting other elements into another crystal's structure, and relaxing or resizing it with learned potentials", "space_group": "P-1", "cell": {"a": 6.548, "b": 6.789, "c": 7.098, "alpha": 88.22, "beta": 89.89, "gamma": 76.95}, "sites": [["Pb", "2i", 0.0838, 0.2079, 0.1617], ["Th", "2i", 0.373, 0.2649, 0.6747], ["P", "2i", 0.1188, 0.6909, 0.3454], ["P", "2i", 0.4066, 0.7948, 0.8265], ["O", "2i", 0.0106, 0.3833, 0.8096], ["O", "2i", 0.0535, 0.2139, 0.5153], ["O", "2i", 0.2206, 0.9755, 0.8596], ["O", "2i", 0.2465, 0.8401, 0.2703], ["O", "2i", 0.285, 0.5141, 0.4301], ["O", "2i", 0.3277, 0.6046, 0.7932], ["O", "2i", 0.4356, 0.239, 0.0092], ["O", "2i", 0.4865, 0.129, 0.3508]]}}, "notes_on_the_results": {"notes": ["Through its 9 O, Pb shares a face with 1 Th, edges with 2 Pb, 3 Th and 2 P, and corners with 1 Th and 5 P. Through its 10 O, Th shares a face with 1 Pb, edges with 3 Pb, 2 Th and 3 P, and corners with 1 Pb and 4 P. Through its 4 O, P1 shares edges with 2 Th, and corners with 4 Pb and 1 Th. Through its 4 O, P2 shares edges with 2 Pb and 1 Th, and corners with 1 Pb and 3 Th.", "No moments survive from a start with parallel spins.", "The band gap is indirect, from a point near k = (0.51, 0.32, 0.19) to a point near k = (−0.31, 0.23, 0.5). The least direct gap lies at a point near k = (0.52, 0.34, 0.2). Here k is in the reciprocal axes of the conventional cell."]}, "run_times": {"relaxation_and_ground_state": ["The learned potential PET-MAD, first guess at the structure, which DFT may not use (24 atoms): 20 s on 4 vCPUs (AMD EPYC).", "Our DFT code, r²SCAN single point, 2 runs (24 atoms): 8 s (36 k-points, spin-polarised) and 11 s (144 k-points) on 16 vCPUs (AMD EPYC).", "Our DFT code, r²SCAN single point (24 atoms, 3×3×3 k-mesh): 19 s on 4 vCPUs (Intel Xeon).", "Our DFT code, r²SCAN relaxation (24 atoms, 36 k-points, 7 steps): 18 s on 16 vCPUs (Intel Xeon).", "Our DFT code, r²SCAN single point with band energies, 2 runs (24 atoms, 36 k-points): 10 s (bands at 141 k-points) and 10 s (bands at 56 k-points) on 16 vCPUs (AMD EPYC).", "Our DFT code, r²SCAN+SOC single point with band energies, 2 runs (24 atoms, 3×3×3 k-mesh): 13 s (bands at 15 k-points) and 13 s (with a search for the band edges over many further k-points) on 16 vCPUs (AMD EPYC).", "Together these used 25 vCPU-minutes."]}}